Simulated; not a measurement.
{"formula": "Sr2PdAmO6", "space_group": "P2_1/c", "property": "relaxed structure and formation energy", "method": {"name": "r²SCAN", "program": "dft", "known_error": "On compounds of Pa to Cm in our tests, with or without rVV10, it missed over 50 measured formation enthalpies by 0.07 to 0.08 eV per atom and 147 volumes by 2.2% on average."}, "notes": ["DFT took every step of the relaxation. No distortion of lower symmetry was looked for, except any that an order of spins or orbitals brings, so the crystal may be unstable against one.", "The values with spin–orbit coupling rest on a further run, with no atom moved and the spins started along c. All the others leave it out. With Pa to Cm we haven't tested the coupling's effect on the formation energy against measurement, and it can differ much between functionals and between programs.", "The hull is built from a list of measured and predicted phases of these elements, in the same method. Most of those were relaxed by a learned potential and then loosely by DFT, which in a few left the potential's cell as it was.", "In our tests the cohesive energies of 22 transition metals missed by 0.4 eV per atom on average, and a compound carries its elements' errors in proportion.", "In our tests the cohesive energies of Th to Cm missed by up to 1 eV per atom.", "The density takes Am's mass number as 243.", "A label such as O1 counts that element's sites, in the structure's order.", "Our list of phases has no other structure of this formula, so none was compared.", "Nearly all the compounds of Am from which the hull is built are copies of like elements' compounds, so a missing competing phase is likelier than usual.", "A partly filled 5f shell has several states in r²SCAN, and a calculation can end in one that is up to 0.1 eV per atom above the lowest, with another gap and another ranking of the magnetic orders. In our tests against measurement, r²SCAN bound trivalent americium too weakly, by about 0.8 eV for each Am atom, and tetravalent by 0.4. So it can make americium divalent where it really isn't.", "The moments on americium are the spins alone, without the orbital moment. In trivalent americium, the usual kind, the orbital moment cancels the spin, so americium may really have no moment.", "Americium has no stable isotope, so this crystal is radioactive.", "Without a U, r²SCAN can turn an insulating oxide or halide with moments into a metal.", "r²SCAN can give a metal moments that are too large, or that the real one lacks, and can choose the wrong order."], "caution": "Some of these results are doubtful; see the notes after them.", "values": {"formation_energy_eV_per_atom": -2.365, "energy_above_hull_meV_per_atom": 12, "cohesive_energy_eV_per_atom": 5.07, "band_gap_eV": 0.0, "states_at_fermi_level_per_eV_per_atom": 0.04, "unenhanced_sommerfeld_coefficient_mJ_per_K2_per_mol_of_atoms": 0.09, "density_g_per_cm3": 7.47, "volume_Å3_per_atom": 13.79, "magnetic_order": "ferromagnetic", "kind_of_order_is_decided_in_this_method": true, "net_moment_μB_per_formula_unit": 5.0, "formation_energy_with_spin_orbit_eV_per_atom": -2.416, "band_gap_with_spin_orbit_eV": 0.0, "states_at_fermi_level_with_spin_orbit_per_eV_per_atom": 0.05, "dimensions_of_bonding": 3, "is_polar": false, "nearest_neighbours_Å": {"Pd–O": 2.02, "Am–O": 2.15, "Sr–O": 2.53}, "neighbours": {"Sr": "10 O (8 at 2.53 to 2.93 and 2 at 3.29 to 3.31 Å) [2 more O at 3.43 to 3.50 Å]", "Pd": "6 O (4 at 2.02 and 2 at 2.03 Å) [PdO₆ octahedron]", "Am": "6 O (2 at 2.15, 2 at 2.18 and 2 at 2.19 Å) [AmO₆ octahedron]", "O1": "1 Pd at 2.03 Å, 1 Am at 2.18 Å and 3 Sr (1 at 2.55, 1 at 2.77 and 1 at 2.85 Å)", "O2": "1 Pd at 2.02 Å, 1 Am at 2.19 Å and 3 Sr (1 at 2.56, 1 at 2.75 and 1 at 2.93 Å)", "O3": "1 Pd at 2.02 Å, 1 Am at 2.15 Å and 4 Sr (2 at 2.53 to 2.65 and 2 at 3.29 to 3.31 Å)"}, "shortest_distances_of_other_pairs_Å": {"Sr–Pd": 3.38, "Sr–Am": 3.4}, "lowest_mixture_of_other_formulas": [{"formula": "Sr3Pd2O6", "space_group": "C2/c", "share_of_atoms": 0.44, "formation_energy_eV_per_atom": -2.022, "structure_is_by_analogy": true}, {"formula": "Sr5Am5O18", "space_group": "P-1", "share_of_atoms": 0.373, "formation_energy_eV_per_atom": -2.832, "structure_is_by_analogy": true}, {"formula": "AmO2", "space_group": "Fm-3m", "share_of_atoms": 0.1, "formation_energy_eV_per_atom": -3.092}, {"formula": "Sr2Pd3O8", "space_group": "C2/m", "share_of_atoms": 0.087, "formation_energy_eV_per_atom": -1.389, "structure_is_from": "Alexandria"}], "energy_above_that_mixture_meV_per_atom": 12}, "structure": {"cell": {"a": 5.8, "b": 5.85, "c": 9.92, "beta": 124.96}, "sites": [["Sr", "4e", 0.2387, 0.0362, 0.7479], ["Pd", "2a", 0, 0, 0], ["Am", "2d", 0.5, 0, 0.5], ["O", "4e", 0.1642, 0.2225, 0.4604], ["O", "4e", 0.234, 0.707, 0.4604], ["O", "4e", 0.3177, 0.0192, 0.2407]], "relaxed_in": "r²SCAN", "before_relaxation": {"source": "a guess, made by putting other elements into another crystal's structure, with its cell estimated from like compounds, by learned potentials and a fit to DFT's volumes", "space_group": "P2_1/c", "cell": {"a": 5.765, "b": 5.813, "c": 9.956, "beta": 124.91}, "sites": [["Sr", "4e", 0.241, 0.0327, 0.7491], ["Pd", "2a", 0, 0, 0], ["Am", "2d", 0.5, 0, 0.5], ["O", "4e", 0.163, 0.2268, 0.4618], ["O", "4e", 0.2344, 0.7038, 0.4623], ["O", "4e", 0.3089, 0.0162, 0.2372]]}}, "notes_on_the_results": {"notes": ["The states at the Fermi level are averaged over about 0.1 eV. Its bands overlap so little that this average may be what gives it most of them, so they and the Sommerfeld coefficient are only rough.", "Through its 10 O, Sr shares faces with 2 Sr, 2 Pd and 2 Am, edges with 4 Sr, 2 Pd and 2 Am, and corners with 8 Sr. Through its 6 O, Pd shares faces with 4 Sr, edges with 4 Sr, and corners with 6 Am. Through its 6 O, Am shares faces with 4 Sr, edges with 4 Sr, and corners with 6 Pd.", "The formation energy is relative to fcc Sr (ferromagnetic in r²SCAN, unlike the real metal; the moments lower that metal by about 8 meV per Sr atom), fcc Pd (ferromagnetic in r²SCAN, unlike the real metal; the moments lower that metal by about 10 meV per Pd atom), distorted double hcp Am (antiferromagnetic in r²SCAN, unlike the real metal) and O₂ molecules.", "The relaxed crystal is itself among the listed phases, one built by analogy with a form of Sr₂CePdO₆.", "Any gap is under 0.05 eV, as the valence and conduction bands touch or nearly do. r²SCAN puts the filled 5f levels of americium too high and the empty ones too low, which can close a gap, and then makes its magnetic order unreliable.", "With spin–orbit coupling it has no gap, as the valence and conduction bands, of both spins together, overlap by at least 0.08 eV. Without it there is none, as they touch."]}, "run_times": {"relaxation_and_ground_state": ["r²SCAN single point (20 atoms, 36 k-points, spin-polarised): 58 s on 4 vCPUs (AMD EPYC).", "r²SCAN single point, 17 runs (spin-polarised): from 24 s (20 atoms, 96 k-points, light settings) to 19 min (40 atoms, 180 k-points) on 16 vCPUs, summing to 61 min.", "r²SCAN relaxation, 5 runs (spin-polarised): from 2.2 min (40 atoms, 32 k-points, 5 steps) to 13 min (40 atoms, 36 k-points, 6 steps) on 16 vCPUs, summing to 28 min.", "r²SCAN single point with band energies, 3 runs (20 atoms, 360 k-points, spin-polarised): from 3.4 min (bands at 5 k-points) to 5.9 min (bands at 226 k-points) on 16 vCPUs (Intel Xeon), summing to 13 min.", "r²SCAN single point with density of states (20 atoms, 64 k-points, 512-point k-mesh for the density of states, spin-polarised): 98 s on 16 vCPUs (Intel Xeon).", "r²SCAN+SOC single point with density of states (20 atoms, 64 k-points, 512-point k-mesh for the density of states): 14 min on 16 vCPUs (Intel Xeon).", "r²SCAN+SOC single point with band energies (20 atoms, 64 k-points, bands at 17 k-points): 7.3 min on 16 vCPUs (Intel Xeon).", "Together these used 33 vCPU-hours."]}}